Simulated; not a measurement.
{"formula": "BaSrMnSe3", "space_group": "Pnma", "property": "orbital make-up of the electronic states", "method": {"name": "r²SCAN+rVV10, with Löwdin's projections of the states", "program": "our DFT code", "known_error": "In our tests on 61 crystals, our DFT code and VASP agreed within 0.05 eV on a centre and 1 point on a share nine times in ten, but another choice of orbitals often changes a share by 10 to 60% of itself, and typically moves a centre by 0.1 eV, or by 0.3 for an early metal's d and 0.7 for a metal's p."}, "notes": ["Our DFT code projects the states on free atoms' orbitals, made orthogonal by Löwdin's method, and our own script averages over energy, so counts and shares are approximate.", "A shell's centre is the mean energy of the middle 80% of its filled states, over all its element's atoms, and its marks are the means around their 10% and 90% points. Its count includes its share of the bonds, so a formally empty shell has one too.", "Energies are from the valence-band top, and states are counted down to −12 eV, or −17 for Ba 5p and Se 4p. A shell may have gaps between its marks, so its centre is a mean and needn't be a level. Weight in a distant band can pull a mark far out, and the centre too.", "The shares of the highest filled and the lowest empty state are means over any states that are degenerate with them. Those within 0.3 eV can differ, since a flatter band nearby can outweigh that state.", "The rest of the states lies in shells that aren't named, such as most elements' outer s, or in no orbital, as between the atoms. Most metals' empty p shells aren't projected on, so their neighbours' counts and shares take in part of that weight.", "The empty d shells of Ba and Sr are projected on for the shares, and not for the counts.", "The d shells of Ba and Sr are wide enough to take in part of the neighbours' states, so their weight in the filled states can be too high.", "These states are calculated without spin–orbit coupling, which would split Ba 5p and Se 4p.", "The remaining notes are on the crystal's structure and ground state.", "Without a U, the gap in r²SCAN+rVV10 of a compound with moments on an open d shell can be several times too narrow.", "r²SCAN+rVV10 can choose the wrong magnetic order, or give one to a crystal that really has none."], "caution": "The crystal's structure or ground state is in some doubt; see the notes after the results.", "values": {"filled_shells": {"Ba 5p": {"electrons_per_atom": 6.0, "centre_eV": -12.31, "lower_mark_eV": -13.0, "upper_mark_eV": -11.3}, "Mn 3d": {"electrons_per_atom": 5.4, "centre_eV": -2.54, "lower_mark_eV": -3.5, "upper_mark_eV": -0.7}, "Se 4p": {"electrons_per_atom": 5.3, "centre_eV": -1.85, "lower_mark_eV": -3.5, "upper_mark_eV": -0.6}}, "shares_within_0.3_eV_of_the_valence_band_top_percent": {"Se 4p": 71, "Mn 3d": 20, "Sr 4d": 3, "Ba 5d": 2, "the rest": 3}, "shares_within_0.3_eV_of_the_conduction_band_bottom_percent": {"Mn 3d": 35, "Ba 5d": 25, "Sr 4d": 23, "Se 4p": 5, "the rest": 13}, "shares_of_the_highest_filled_state_percent": {"Se 4p": 75, "Mn 3d": 18, "Sr 4d": 2, "Ba 5d": 1, "the rest": 3}, "shares_of_the_lowest_empty_state_percent": {"Ba 5d": 45, "Sr 4d": 25, "Mn 3d": 17, "Se 4p": 3, "the rest": 11}}, "structure": {"cell": {"a": 9.051, "b": 4.428, "c": 17}, "sites": [["Ba", "4c", 0.0784, 0.25, 0.2082], ["Sr", "4c", 0.2514, 0.25, 0.9574], ["Mn", "4c", 0.1254, 0.25, 0.6313], ["Se", "4c", 0.0028, 0.25, 0.4024], ["Se", "4c", 0.1869, 0.25, 0.7764], ["Se", "4c", 0.371, 0.25, 0.563]], "relaxed_in": "r²SCAN+rVV10", "starting_structure": "a calculated one from the Open Quantum Materials Database"}, "ground_state": {"method": "r²SCAN+rVV10", "program": "our DFT code", "energy_above_hull_meV_per_atom": 21, "magnetic_order": "antiferromagnetic"}, "notes_on_the_results": {"notes": ["The highest energy at which Ba 5p holds most of the states is −12.17 eV, with no empty range between that and the next filled states.", "The remaining notes are on the crystal's structure and ground state.", "Another structure of this formula, one from OQMD in space group Pnma too but with its atoms arranged differently, lies 9 meV per atom below the crystal."]}, "run_times": {"this_property": ["Our DFT code, r²SCAN+rVV10 single point with density of states, 2 runs (48 atoms, 3×3×3 k-mesh, 168-point k-mesh for the density of states, spin-polarised): 19 to 26 min each on 16 vCPUs (AMD EPYC).", "Of these, the runs added for the analysis of the shells (methods run: r²SCAN+rVV10) used 5.0 vCPU-hours.", "Of these, the runs added for the analysis of the band edges (methods run: r²SCAN+rVV10) used 6.9 vCPU-hours.", "A calculation may also rest on runs that weren't added for it."]}}